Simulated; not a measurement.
{"formula": "MnCo2Zn", "space_group": "P4/mmm", "property": "electric field gradients and quadrupole couplings", "method": {"name": "r²SCAN", "program": "dft", "known_error": "In our tests on 74 crystals, none a known magnet or with a U, 83 quadrupole couplings lay typically 10% from the measured ones, but small ones can be far off, and in four salts with nearly degenerate d orbitals Fe's Mössbauer splittings were mostly 1.6 to 3 times too large."}, "notes": ["The gradients are for atoms at rest. Vzz is the tensor's principal value of largest size. A coupling is the size of eQVzz/h, for the isotope's tabulated quadrupole moment Q (Stone, IAEA, INDC(NDS)-0833, 2021).", "The gradients are those of the magnetic state, whose order, uneven filling of the orbitals or slight distortion can give a site a gradient or an asymmetry that the structure's symmetry forbids. Where it makes a site's atoms differ, the largest is given. An NQR line leaves out the hyperfine field of that order, which would split it.", "The remaining notes are on the crystal's structure and ground state.", "r²SCAN puts the magnetic metals Cr, Fe and Co too low in energy beside many of their compounds, so one that has been made can seem unstable, most of all where that element is among its competing phases.", "r²SCAN can give a metal moments that are too large, or that the real one lacks, and can choose the wrong order."], "caution": "Some of these results are doubtful; see the notes after them.", "values": {"sites": {"Mn": {"Vzz_1e21_V_per_m2": -0.17, "asymmetry": 0.0, "isotope": "55Mn", "quadrupole_coupling_size_MHz": 1.39, "highest_NQR_line_MHz": 0.417}, "Co": {"Vzz_1e21_V_per_m2": 2.55, "asymmetry": 0.0, "Vzz_axis": "along c (towards a neighbouring Co)", "isotope": "59Co", "quadrupole_coupling_size_MHz": 25.9, "highest_NQR_line_MHz": 5.55}, "Zn": {"Vzz_1e21_V_per_m2": -1.56, "asymmetry": 0.0, "isotope": "67Zn", "quadrupole_coupling_size_MHz": 4.6, "highest_NQR_line_MHz": 1.38}}}, "structure": {"cell": {"a": 2.87, "c": 5.624}, "sites": [["Mn", "1a", 0, 0, 0], ["Co", "2h", 0.5, 0.5, 0.2436], ["Zn", "1b", 0, 0, 0.5]], "relaxed_in": "r²SCAN", "starting_structure": "a calculated one from the Alexandria database"}, "ground_state": {"method": "r²SCAN", "program": "dft", "energy_above_hull_meV_per_atom": 138, "magnetic_order": "antiferromagnetic"}, "notes_on_the_results": {"notes": ["By Löwdin's projections, Co's d orbitals hold 7.97 electrons, and dxy + dx²−y² − (dxz + dyz)/2 − dz² is +0.09, with z along the axis of Vzz. These counts move charge from anions to cations, so they compare only between sites with like neighbours, and to about 0.03 electron. A positive imbalance makes Vzz more positive, but uneven p orbitals, which aren't counted, often outweigh it.", "At Mn and Zn, a coarser mesh of k-points may change the gradient by up to a quarter, or by 0.04 × 10²¹ V/m² where it is small.", "The remaining notes are on the crystal's structure and ground state.", "The crystal's relaxation moved far from the starting structure."]}, "run_times": {"this_property": ["r²SCAN single point with electric field gradients, 2 runs (8 atoms, spin-polarised): 21 s (1,936 k-points) and 33 s (4,000 k-points) on 16 vCPUs (AMD EPYC).", "r²SCAN single point (8 atoms, 2,304 k-points, spin-polarised): 35 s on 16 vCPUs (Intel Xeon).", "Together these used 24 vCPU-minutes."]}}